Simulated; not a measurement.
{"formula": "Cu3Nb(PO4)4", "space_group": "Pm", "property": "surface energy and work function", "of": {"face": "(0 1 0)", "terminations": ["2 O, with CuNbP2O4 at 1.18 Å beneath it as cut", "2 O, with Cu2P2O4 at 1.23 Å beneath it as cut"]}, "method": {"name": "r²SCAN on a slab", "program": "dft", "known_error": "In our r²SCAN tests on four faces of Fe and Ni, work functions were 0.25 to 1.0 eV too low, and Fe's mean surface energy matched measurement; other magnets' are untested."}, "notes": ["The slab was started in the crystal's magnetic order, and no other was tried at the face.", "The surface stress is rough: in our test on one face of a metal, it went from 0.8 to 1.9 N/m with the mesh and the thickness.", "The moments are sizes, for each element's outermost atoms, however deep those lie. Each is within a sphere whose radius is about 0.4 of its atom's shortest bond, so a change in that bond at the face changes the value by that alone.", "The cut breaks 6.0 Cu–O (1.89 to 2.01 Å) and 2.0 Nb–O (1.98 Å) bonds per nm², for the two new faces together.", "The slab's two sides differ, so its energy and stress are their means, and any pair of numbers is in the order of the terminations.", "The slab is bare and stoichiometric. A learned potential (PET-OMat) chose its cut and starting positions, from which r²SCAN relaxed it, with its middle held. A reconstruction may have been missed, and no other thickness was tried.", "The remaining notes are on the crystal's structure and ground state.", "Without a U, r²SCAN can turn an insulating oxide or halide with moments into a metal.", "r²SCAN can give a metal moments that are too large, or that the real one lacks, and can choose the wrong order."], "caution": "Some of these results are doubtful; see the notes after them.", "values": {"mean_surface_energy_J_per_m2": 0.49, "work_function_eV": [6.65, 7.95], "mean_tensile_surface_stress_averaged_over_directions_N_per_m": 0.8, "outer_atoms_move_out_from_slab_middle_A": [{"O": {"least": -0.07, "greatest": 0.19}}, {"O": {"least": -0.47, "greatest": -0.16}}], "moment_within_spheres_of_topmost_atoms_μB": [{"Cu": 0.62}, {"Cu": {"least": 0.17, "greatest": 0.56}}], "their_moment_within_spheres_in_the_crystal_μB": [{"Cu": 0.48}, {"Cu": {"least": 0.34, "greatest": 0.66}}]}, "structure": {"cell": {"a": 5.089, "b": 6.046, "c": 9.878, "beta": 90.67}, "sites": [["Cu", "1a", 0, 0, 0], ["Cu", "1a", 0.2508, 0, 0.5017], ["Cu", "1b", 0.5049, 0.5, 0.8887], ["Nb", "1b", 0.8433, 0.5, 0.4101], ["P", "1a", 0.4479, 0, 0.8051], ["P", "1a", 0.8252, 0, 0.2937], ["P", "1b", 0.277, 0.5, 0.5952], ["P", "1b", 0.9589, 0.5, 0.0773], ["O", "1a", 0.1175, 0, 0.3247], ["O", "1a", 0.1502, 0, 0.8312], ["O", "1a", 0.4739, 0, 0.6493], ["O", "1a", 0.7639, 0, 0.1445], ["O", "1b", 0.2556, 0.5, 0.7445], ["O", "1b", 0.5606, 0.5, 0.5458], ["O", "1b", 0.6631, 0.5, 0.0623], ["O", "1b", 1.0028, 0.5, 0.2415], ["O", "2c", 0.1028, 0.2989, 0.0243], ["O", "2c", 0.115, 0.3109, 0.5226], ["O", "2c", 0.5926, 0.1991, 0.8673], ["O", "2c", 0.6933, 0.2065, 0.3639]], "relaxed_in": "r²SCAN", "starting_structure": "a calculated one from the Alexandria database", "slab": {"atoms": 48, "thickness_A": 12.1, "surface_cell": {"a": 5.09, "b": 9.88, "gamma": 89.3}}}, "ground_state": {"method": "r²SCAN", "program": "dft", "energy_above_hull_meV_per_atom": 87, "magnetic_order": "ferrimagnetic", "kind_of_order_is_decided_in_this_method": false}, "notes_on_the_results": {"notes": ["Relaxing moves O atoms by up to 1.6 Å, so the values are of a face that has rearranged, and may no longer end as it was cut.", "The remaining notes are on the crystal's structure and ground state.", "The magnetic order is undecided, since the lowest states are too close to rank with confidence."]}, "run_times": {"this_property": ["The learned potential PET-OMat, first guess at the structure, which DFT may not use (24 atoms): 10 s on 4 vCPUs (AMD EPYC).", "The learned potential PET-OMat, screening and relaxations of candidate slabs, 3 runs (at most 96 atoms): from 4.3 min (1 face) to 10 min (12 faces) on 16 vCPUs (AMD EPYC), summing to 19 min.", "r²SCAN relaxation in a fixed cell, 3 runs (spin-polarised, cell with vacuum): from 4.0 min (72 atoms, 24 k-points, 9 steps) to 4.8 min (72 atoms, 32 k-points, 7 steps) on 16 vCPUs (AMD EPYC), summing to 13 min.", "r²SCAN single point, 6 runs (spin-polarised): from 1.8 min (24 atoms, 726 k-points) to 6.8 min (72 atoms, 55 k-points, cell with vacuum) on 16 vCPUs (AMD EPYC), summing to 21 min.", "Together these used 14 vCPU-hours.", "These runs were for 3 cuts of its faces together."]}}